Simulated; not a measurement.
{"formula": "LiH", "space_group": "Fm-3m", "property": "point defect", "of": {"defect": "Cr on Li's site"}, "method": {"name": "HSE06 supercell at one k-point, with the atoms held where r²SCAN left them after a search in PBEsol, and corrected for its size", "program": "VASP 6.6.1, with our DFT code for the band gap and the permittivities, and pydefect 0.10.1 for the correction", "known_error": "Twelve levels of V to Ni in five semiconductors, none an oxide or halide, lay 0.2 eV too near the valence band on average and up to 0.75."}, "notes": ["Only the nearest neighbours are listed, so longer bonds may be left out.", "The remaining notes are on the crystal's structure and ground state.", "The gap in r²SCAN is typically 20 to 30% too narrow, by our tests."], "caution": "Some of these results are doubtful; see the notes after them.", "structure": {"cell": {"a": 4.005}, "sites": [["Li", "4a", 0, 0, 0], ["H", "4b", 0.5, 0.5, 0.5]], "relaxed_in": "r²SCAN", "starting_structure": "a measured one, of the deuterated compound, from the Crystallography Open Database"}, "values": {"host_band_gap_eV": 3.97, "stable_charges": [5, 4, 2, 1, 0], "transition_levels": [{"charges": "+5/+4", "above_valence_band_eV": 0.04, "below_conduction_band_eV": 3.93}, {"charges": "+4/+2", "above_valence_band_eV": 0.13, "below_conduction_band_eV": 3.84}, {"charges": "+2/+1", "above_valence_band_eV": 2.25, "below_conduction_band_eV": 1.72}, {"charges": "+1/0", "above_valence_band_eV": 2.81, "below_conduction_band_eV": 1.16}]}, "ground_state": {"method": "r²SCAN", "program": "our DFT code", "energy_above_hull_meV_per_atom": 0, "magnetic_order": "none"}, "notes_on_the_results": {"notes": ["Charges from +5 to −1 were calculated, in a supercell of 96 atoms whose images lie 9.8 Å apart. There, at one mean-value k-point, away from Γ, VASP relaxed 38 defect structures with PBEsol, and then, with r²SCAN, the best at each charge that the defect held. A relaxation stops, often at its first step in the second functional, once it is predicted to gain under 4 meV more in the first or 8 meV in the second, and that gain is counted. One that runs out of steps may have up to 50 meV left. The size correction (after Kumagai and Oba) uses a static permittivity of 13.4.", "VASP then ran HSE06 on seven of the defect's structures and on the perfect cell, with the atoms held. Those are the states that were stable in r²SCAN or might become so, with any other spin that lay lowest in PBEsol but that neither of the two could hold, and the hybrid hasn't tested any other charge. The valence-band top is the perfect cell's highest level, moved by r²SCAN's step from its k-point to the true top, and the gap of 4.0 eV is HSE06's by our DFT code.", "As the Fermi level rises through the gap, the defect's charge goes from +5 to +4, then +2, then +1, then 0. (+5/+4) lies 0.04 eV above the valence-band top and 3.93 eV below the conduction-band bottom. (+4/+2) lies 0.13 eV above the valence-band top and 3.84 eV below the conduction-band bottom. It takes more than one electron at once (negative U), and there the charge +3 lies 0.13 eV higher. (+2/+1) lies 2.25 eV above the valence-band top and 1.72 eV below the conduction-band bottom. (+1/0) lies 2.81 eV above the valence-band top and 1.16 eV below the conduction-band bottom. No negative state was found to be stable in the gap.", "Counting from the valence-band top, the study from r²SCAN's energies, in the same gap, has (+5/+4) at 0.16 eV; (+4/+2) at 0.34 eV; (+2/+1) at 2.32 eV; (+1/0) at 3.10 eV.", "At a charge of +4, with one unpaired electron and 85% of the atoms' spin on one Cr, it has 8 H at 1.62 to 1.67 Å, where Li had 6 H at 2.00 Å, and lies 0.4 Å off the site, and 2 H atoms have moved 1.5 Å towards the defect's site. At a charge of +2, with three unpaired electrons and 94% of the atoms' spin on one Cr, it has 6 H at 1.74 to 1.77 Å, where Li had 6 H at 2.00 Å. At a charge of +5, it has 9 H at 1.57 to 1.64 Å, where Li had 6 H at 2.00 Å, and lies 0.4 Å off the site, and 3 H atoms have moved 1.5 to 1.7 Å towards the defect's site. At a charge of +1, with two unpaired electrons and 95% of the atoms' spin on one Cr, it has 6 H at 1.81 Å, where Li had 6 H at 2.00 Å. At a charge of 0, with five unpaired electrons and 94% of the atoms' spin on one Cr, it has 6 H at 2.02 Å, where Li had 6 H at 2.00 Å.", "Where Cr has a partly filled d or f shell, its levels are less sure, since its structures and spins come from semilocal functionals, and a hybrid too can misplace such a shell. That near the valence-band top, and at so high a charge, (+5/+4) and (+4/+2) may not lie in the gap at all, given the error of the correction for the cell's size. At a charge of +5 the correction for the cell's size is 4.6 eV. It takes the charge as a point, and hasn't been tested here at so high a charge, so what rests on that state is less sure than usual.", "In r²SCAN another spin lay about as low at a charge of +1 and 0. The hybrid may not have been run with that spin, so such a charge may be more stable than it seems here.", "HSE06 often makes so wide a gap too narrow, by a few tenths of an eV or, in the widest, by over 2 eV, so levels may lie further from one edge or both than is given, and one just inside the true gap may be missed.", "The remaining notes are on the crystal's structure and ground state.", "Its volume ends 5% smaller than in the measured structure from which it began, which is beyond the usual error."]}, "run_times": {"this_property": ["Our DFT code, r²SCAN single point (2 atoms, 8×8×8 k-mesh): 3 s on 4 vCPUs (Intel Xeon).", "Our DFT code, HSE06 single point with band energies (2 atoms, 7×7×7 k-mesh, bands at 1 k-point): 3 s on 16 vCPUs (Intel Xeon).", "Our DFT code, r²SCAN single point with band energies (2 atoms, 10×10×10 k-mesh, bands at 4 k-points): 3 s on 4 vCPUs (Intel Xeon).", "Our DFT code, r²SCAN DFPT Γ-point phonons, permittivity and Born charges with their ground state (2 atoms, 8×8×8 k-mesh, 12×12×12 k-mesh for the density and further k-points of its own for the field's response): 8 s on 4 vCPUs (Intel Xeon).", "pydefect, finite-size charge corrections, 49 runs: 2 to 3 s each on 4 vCPUs (Intel Xeon), summing to 1.8 min.", "Its runs, timed or not, include those on the perfect crystal, and the semilocal search for the defect's structures."]}}